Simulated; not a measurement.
{"series": "Crystals of M(iPr-amd)2 (iPr-amd is CC(C)N=C(C)[N-]C(C)C)", "what_changes": "the metal M, or the crystal's form", "about": "These values are gathered from the members' own records, and the series may have further members that aren't given here. A pair of members is compared in the methods that have both. The methods disagree on it if two put it in opposite orders, each by more than any stated margin, and it's otherwise too close to tell if one is within that margin. Signs are counted likewise. A percentage is null where the mean size is within the margin. Agreement between methods doesn't show that they're right.", "quantities": [{"quantity": "the static energy of sublimation, in kJ/mol", "methods_and_checks": ["Plane-wave PAW DFT in VASP 6.6.1, at 520 eV, without spin–orbit coupling. rev-vdW-DF2 relaxed the crystal, with its cell and in its starting symmetry unless a mode at Γ proved clearly unstable, and the free molecule. r²SCAN-D4, r²SCAN+rVV10 and, in all but the dearest crystals, PBE0-D4 are single points on those structures. The compound is taken to stay this crystal and to evaporate whole: melting, other crystal forms, the loss of a ligand and decomposition weren't calculated, so a value doesn't show that it can be sublimed. In a check against measurements, rev-vdW-DF2 met our marks for enthalpies and temperatures, but missed our mark for changes between like compounds. They're mostly halides, carbonyls, cyclopentadienyls and β-diketonates, with no amide or alkoxide. Some vibrations, single points and gases' shapes were redone after its first scores. On 69 measured crystals the enthalpy's mean error was 13% in rev-vdW-DF2, 13% in r²SCAN-D4, 19% in r²SCAN+rVV10 and 11% in PBE0-D4, with biases of +8%, +3%, +17% and +3%. Part of that is the measurements', as two of one compound differ by 13% on average, in the 39 that have several. In rev-vdW-DF2 the change between 92 like pairs was off by 14 kJ/mol (81% of its mean size), with the right sign in 40 of the 53 changes of 10 kJ/mol or more. On 29, the kelvins at which a measured pressure is reached were off by 8%, 12%, 8% and 12%, in that order of methods, and the pressures by a mean 1.0, 1.6, 1.0 and 1.7 powers of ten. For the 16 metal-organics, hypothetical packings included, log10 of the calculated pressure over the measured one averaged +1.2, +1.9, +0.1 and +2.4, and 9 M(acac)3's entropies of sublimation were 12 to 20% too high, which r²SCAN+rVV10's high enthalpies offset. Hypothetical packings were off by 24% in 25 enthalpies and 15% in 6 temperatures, in rev-vdW-DF2. The worst temperature, ZrBr4's, was off by -44%."], "members": [{"member": "Co(iPr-amd)2 in C2/c, COD 4312582", "rev-vdW-DF2": 123.4, "r²SCAN-D4": 108.6, "r²SCAN+rVV10": 127.2, "PBE0-D4": 99.3}, {"member": "Sn(iPr-amd)2 in Pbca, COD 4001956", "rev-vdW-DF2": 128.2, "r²SCAN-D4": 112.9, "r²SCAN+rVV10": 132.4, "PBE0-D4": 107.6}], "agreement": {"margin": 2.0, "all methods": {"on_each_member's_sign": {"agree": 2, "disagree": 0}, "on_each_pair's_order": {"agree": 1, "disagree": 0}}, "r²SCAN-D4 against rev-vdW-DF2": {"on_each_member's_sign": {"agree": 2, "disagree": 0}, "on_each_pair's_order": {"agree": 1, "disagree": 0}, "mean_difference": -15.0, "mean_absolute_difference_as_percent_of_the_mean_size": 12.0, "mean_absolute_difference_in_changes_between_members_as_percent_of_their_mean_size": 10.4}, "r²SCAN+rVV10 against rev-vdW-DF2": {"on_each_member's_sign": {"agree": 2, "disagree": 0}, "on_each_pair's_order": {"agree": 1, "disagree": 0}, "mean_difference": 4.0, "mean_absolute_difference_as_percent_of_the_mean_size": 3.2, "mean_absolute_difference_in_changes_between_members_as_percent_of_their_mean_size": 8.3}, "PBE0-D4 against rev-vdW-DF2": {"on_each_member's_sign": {"agree": 2, "disagree": 0}, "on_each_pair's_order": {"agree": 1, "disagree": 0}, "mean_difference": -22.4, "mean_absolute_difference_as_percent_of_the_mean_size": 17.8, "mean_absolute_difference_in_changes_between_members_as_percent_of_their_mean_size": 72.9}}}, {"quantity": "the temperature at which the crystal's vapour pressure is 133 Pa, in K", "methods_and_checks": ["Plane-wave PAW DFT in VASP 6.6.1, at 520 eV, without spin–orbit coupling. rev-vdW-DF2 relaxed the crystal, with its cell and in its starting symmetry unless a mode at Γ proved clearly unstable, and the free molecule. r²SCAN-D4, r²SCAN+rVV10 and, in all but the dearest crystals, PBE0-D4 are single points on those structures. The compound is taken to stay this crystal and to evaporate whole: melting, other crystal forms, the loss of a ligand and decomposition weren't calculated, so a value doesn't show that it can be sublimed. Every method shares rev-vdW-DF2's harmonic vibrations. The crystal has no thermal expansion or disorder, which overstates the entropy of sublimation and the pressure. The gas is ideal, with one conformer and any mirror image. Above its melting point the real pressure is the liquid's, which is lower. In a check against measurements, rev-vdW-DF2 met our marks for enthalpies and temperatures, but missed our mark for changes between like compounds. They're mostly halides, carbonyls, cyclopentadienyls and β-diketonates, with no amide or alkoxide. Some vibrations, single points and gases' shapes were redone after its first scores. On 69 measured crystals the enthalpy's mean error was 13% in rev-vdW-DF2, 13% in r²SCAN-D4, 19% in r²SCAN+rVV10 and 11% in PBE0-D4, with biases of +8%, +3%, +17% and +3%. Part of that is the measurements', as two of one compound differ by 13% on average, in the 39 that have several. In rev-vdW-DF2 the change between 92 like pairs was off by 14 kJ/mol (81% of its mean size), with the right sign in 40 of the 53 changes of 10 kJ/mol or more. On 29, the kelvins at which a measured pressure is reached were off by 8%, 12%, 8% and 12%, in that order of methods, and the pressures by a mean 1.0, 1.6, 1.0 and 1.7 powers of ten. For the 16 metal-organics, hypothetical packings included, log10 of the calculated pressure over the measured one averaged +1.2, +1.9, +0.1 and +2.4, and 9 M(acac)3's entropies of sublimation were 12 to 20% too high, which r²SCAN+rVV10's high enthalpies offset. Hypothetical packings were off by 24% in 25 enthalpies and 15% in 6 temperatures, in rev-vdW-DF2. The worst temperature, ZrBr4's, was off by -44%."], "members": [{"member": "Co(iPr-amd)2 in C2/c, COD 4312582", "rev-vdW-DF2": 355.0, "r²SCAN-D4": 311.0, "r²SCAN+rVV10": 366.0, "PBE0-D4": 283.0}, {"member": "Sn(iPr-amd)2 in Pbca, COD 4001956", "rev-vdW-DF2": 429.0, "r²SCAN-D4": 375.0, "r²SCAN+rVV10": 444.0, "PBE0-D4": 357.0}], "agreement": {"margin": 5.0, "all methods": {"on_each_member's_sign": {"agree": 2, "disagree": 0}, "on_each_pair's_order": {"agree": 1, "disagree": 0}}, "r²SCAN-D4 against rev-vdW-DF2": {"on_each_member's_sign": {"agree": 2, "disagree": 0}, "on_each_pair's_order": {"agree": 1, "disagree": 0}, "mean_difference": -49.0, "mean_absolute_difference_as_percent_of_the_mean_size": 12.5, "mean_absolute_difference_in_changes_between_members_as_percent_of_their_mean_size": 13.5}, "r²SCAN+rVV10 against rev-vdW-DF2": {"on_each_member's_sign": {"agree": 2, "disagree": 0}, "on_each_pair's_order": {"agree": 1, "disagree": 0}, "mean_difference": 13.0, "mean_absolute_difference_as_percent_of_the_mean_size": 3.3, "mean_absolute_difference_in_changes_between_members_as_percent_of_their_mean_size": 5.4}, "PBE0-D4 against rev-vdW-DF2": {"on_each_member's_sign": {"agree": 2, "disagree": 0}, "on_each_pair's_order": {"agree": 1, "disagree": 0}, "mean_difference": -72.0, "mean_absolute_difference_as_percent_of_the_mean_size": 18.4, "mean_absolute_difference_in_changes_between_members_as_percent_of_their_mean_size": 0.0}}}]}